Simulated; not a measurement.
{"formula": "Sr2GdRuO6", "space_group": "P2_1/c", "property": "phonon spectrum", "method": {"name": "harmonic phonons by finite displacements in r²SCAN", "program": "The DFT code for the forces and phonopy 4.13 for the interpolation, with our own scripts for the force constants and sums", "known_error": "In our tests of r²SCAN on magnetic insulators, mostly with a U, the highest optical frequency at Γ, without any longitudinal shift, was typically 1% from the measured one and at worst 35% (17 crystals), and the entropy, which lacks the spins' part, up to 22% too low (4)."}, "notes": ["The force constants are from frozen waves at 8 distinct wavevectors, on a superlattice that is at least 11 Å across.", "Its magnetic state has less symmetry than its space group, as has any distortion that comes with it, which can split modes, and where it makes two kinds of one named point, the softer is listed.", "The LO–TO splitting is from Born charges and ε∞ found by perturbation theory with PBEsol+U, on the crystal as relaxed in PBEsol+U, with a U of 3.5 eV on Ru, so the longitudinal modes and the highest frequency are less sure than the rest.", "The sums over the modes are given whether or not the crystal survives to each temperature, and leave out anharmonicity, thermal expansion and the spins' part.", "An instability between the calculated wavevectors could be missed, as could a weak one to a uniform strain.", "The Debye temperature is that of a Debye spectrum with the same mean frequency, and can lie far from the usual one, which rests on the sound waves.", "The dispersion's lines are in the reciprocal axes of the conventional cell, and run from Γ up to the wave that doubles the primitive cell. A point with * is interpolated, which is least sure for the lowest branches, and can make a real mode imaginary. At ζ = 0 the longitudinal modes have their shift for that direction. The moments make some equivalent directions unlike. Each line is only one of those, and its indices don't say which.", "Wavevectors q are in the reciprocal axes of the conventional cell.", "The remaining notes are on the crystal's structure and ground state.", "r²SCAN can choose the wrong magnetic order, or give one to a crystal that really has none."], "caution": "The crystal's structure or ground state is in some doubt; see the notes after the results.", "values": {"has_imaginary_modes": false, "highest_frequency_cm-1": 747, "optical_frequencies_at_gamma_cm-1": [81, 86, 98, 100, 110, 112, 117, 120, 122, 127, 130, 139, 143, 144, 146, 147, 155, 170, 179, 186, 189, 199, 202, 207, 211, 247, 254, 259, 266, 277, 283, 305, 327, 331, 347, 353, 354, 364, 379, 382, 391, 391, 394, 422, 423, 499, 503, 512, 514, 518, 535, 552, 553, 560, 681, 726, 745], "frequencies_at_zone_boundary_cm-1": {"q = (0, 0, 1/2)": [55, 55, 58, 58, 104, 104, 110, 110, 115, 115, 117, 117, 127, 127, 138, 138, 149, 149, 161, 161, 174, 174, 192, 193, 202, 202, 208, 208, 241, 241, 274, 275, 278, 278, 314, 315, 342, 342, 359, 359, 379, 379, 392, 393, 408, 408, 418, 418, 502, 503, 518, 520, 542, 542, 556, 556, 696, 696, 736, 736], "q = (1/2, 0, 0)": [55, 65, 73, 86, 89, 95, 95, 103, 104, 109, 113, 121, 137, 145, 149, 150, 162, 162, 171, 174, 177, 181, 186, 189, 196, 200, 201, 201, 238, 244, 254, 254, 300, 301, 322, 331, 344, 345, 357, 366, 366, 369, 376, 378, 418, 419, 434, 437, 531, 533, 534, 537, 541, 542, 544, 546, 717, 720, 725, 726], "q = (0, 1/2, 1/2)": [62, 62, 81, 81, 89, 89, 96, 96, 102, 103, 123, 123, 143, 144, 165, 166, 167, 167, 176, 176, 177, 177, 183, 184, 196, 197, 199, 199, 236, 236, 268, 269, 298, 298, 321, 323, 353, 353, 364, 365, 370, 371, 378, 381, 410, 410, 424, 424, 536, 536, 537, 537, 543, 543, 543, 544, 715, 716, 726, 726], "q = (1/2, 1/2, 1/2)": [64, 64, 78, 78, 90, 90, 103, 103, 104, 104, 115, 116, 121, 122, 133, 133, 134, 134, 181, 181, 185, 186, 195, 196, 203, 203, 210, 210, 253, 254, 269, 270, 289, 290, 319, 321, 329, 329, 358, 358, 373, 374, 385, 386, 422, 423, 424, 425, 505, 506, 511, 514, 532, 533, 560, 560, 675, 679, 723, 727], "q = (1/2, 1/2, 0)": [71, 71, 78, 79, 92, 92, 95, 95, 99, 100, 111, 111, 128, 128, 132, 132, 169, 169, 174, 174, 183, 184, 187, 187, 204, 204, 210, 210, 242, 242, 285, 285, 294, 294, 319, 319, 333, 333, 363, 364, 366, 367, 379, 379, 417, 418, 432, 433, 512, 512, 521, 522, 548, 548, 552, 552, 696, 697, 717, 718], "q = (1/2, 0, 1/2)": [71, 71, 77, 77, 91, 91, 96, 96, 107, 107, 120, 120, 130, 130, 146, 146, 158, 158, 173, 173, 179, 179, 180, 181, 201, 201, 206, 206, 240, 240, 272, 274, 282, 283, 328, 328, 352, 353, 353, 353, 360, 360, 379, 380, 423, 423, 433, 434, 516, 516, 534, 534, 537, 537, 554, 554, 707, 707, 727, 727], "q = (0, 1/2, 0)": [74, 74, 81, 81, 89, 89, 97, 97, 104, 104, 117, 117, 127, 127, 159, 159, 160, 161, 172, 172, 181, 181, 184, 184, 196, 196, 215, 215, 236, 236, 271, 271, 300, 303, 315, 317, 338, 338, 369, 369, 374, 375, 378, 379, 408, 408, 426, 427, 514, 515, 541, 541, 541, 542, 550, 550, 705, 705, 726, 726]}, "dispersion_cm-1": {"(ζ, 0, 0)": {"ζ = 0": [0, 0, 0, 81, 87, 98, 100, 110, 112, 117, 120, 122, 127, 133, 139, 144, 146, 146, 147, 155, 170, 179, 188, 198, 199, 207, 211, 237, 247, 254, 259, 266, 278, 284, 305, 327, 331, 347, 353, 358, 378, 382, 391, 391, 394, 406, 422, 423, 499, 503, 513, 516, 535, 552, 553, 560, 677, 681, 726, 745], "ζ = 1/4*": [47, 58, 74, 78, 88, 95, 99, 104, 112, 114, 118, 126, 128, 133, 136, 145, 145, 158, 160, 163, 170, 181, 182, 190, 199, 202, 211, 226, 239, 247, 259, 270, 283, 294, 319, 320, 342, 345, 355, 357, 370, 373, 381, 385, 406, 422, 424, 431, 510, 512, 525, 527, 538, 549, 552, 558, 691, 699, 725, 742], "ζ = 1/2": [55, 65, 73, 86, 89, 95, 95, 103, 104, 109, 113, 121, 137, 145, 149, 150, 162, 162, 171, 174, 177, 181, 186, 189, 196, 200, 201, 201, 238, 244, 254, 254, 300, 301, 322, 331, 344, 345, 357, 366, 366, 369, 376, 378, 418, 419, 434, 437, 531, 533, 534, 537, 541, 542, 544, 546, 717, 720, 725, 726]}, "(0, ζ, 0)": {"ζ = 0": [0, 0, 0, 81, 86, 98, 100, 110, 112, 117, 120, 123, 127, 130, 139, 143, 146, 147, 147, 155, 170, 186, 189, 192, 201, 206, 211, 233, 247, 254, 259, 266, 277, 283, 310, 327, 331, 353, 354, 364, 379, 381, 382, 391, 394, 396, 422, 423, 499, 512, 513, 518, 535, 552, 553, 560, 672, 681, 726, 745], "ζ = 1/4*": [44, 50, 74, 84, 89, 93, 99, 102, 112, 114, 119, 122, 126, 130, 131, 139, 153, 155, 165, 169, 169, 186, 189, 196, 197, 200, 208, 229, 241, 244, 263, 279, 281, 296, 311, 323, 331, 349, 361, 366, 371, 380, 386, 390, 395, 401, 423, 427, 509, 517, 520, 528, 532, 553, 553, 558, 684, 693, 722, 743], "ζ = 1/2": [74, 74, 81, 81, 89, 89, 97, 97, 104, 104, 117, 117, 127, 127, 159, 159, 160, 161, 172, 172, 181, 181, 184, 184, 196, 196, 215, 215, 236, 236, 271, 271, 300, 303, 315, 317, 338, 338, 369, 369, 374, 375, 378, 379, 408, 408, 426, 427, 514, 515, 541, 541, 541, 542, 550, 550, 705, 705, 726, 726]}, "(0, 0, ζ)": {"ζ = 0": [0, 0, 0, 81, 87, 98, 100, 110, 112, 119, 120, 122, 127, 138, 139, 143, 144, 146, 147, 155, 170, 179, 186, 199, 201, 207, 211, 236, 247, 254, 259, 266, 277, 284, 305, 327, 331, 347, 353, 363, 377, 382, 391, 391, 394, 396, 422, 423, 501, 504, 513, 518, 535, 552, 553, 560, 676, 681, 726, 745], "ζ = 1/4*": [29, 32, 64, 73, 77, 100, 104, 107, 111, 117, 121, 126, 130, 136, 140, 141, 144, 145, 152, 161, 166, 182, 187, 195, 198, 206, 208, 225, 245, 246, 266, 270, 278, 283, 308, 321, 336, 346, 355, 362, 378, 381, 391, 393, 396, 404, 419, 423, 501, 503, 516, 518, 535, 550, 554, 559, 684, 690, 728, 743], "ζ = 1/2": [55, 55, 58, 58, 104, 104, 110, 110, 115, 115, 117, 117, 127, 127, 138, 138, 149, 149, 161, 161, 174, 174, 192, 193, 202, 202, 208, 208, 241, 241, 274, 275, 278, 278, 314, 315, 342, 342, 359, 359, 379, 379, 392, 393, 408, 408, 418, 418, 502, 503, 518, 520, 542, 542, 556, 556, 696, 696, 736, 736]}}, "density_of_states": {"bin_width_cm-1": 40, "percent_of_modes": [0, 5, 13, 10, 13, 6, 6, 5, 7, 8, 7, 0, 3, 10, 0, 0, 0, 4, 3]}, "mean_frequency_cm-1": 297, "mean_frequency_by_element_cm-1": {"Sr": 125, "Gd": 147, "Ru": 267, "O": 384}, "debye_temperature_of_the_mean_frequency_K": 570, "widest_gap_cm-1": 107, "branch_groups": [{"branches": 48, "range_cm-1": [0, 437], "kinetic_energy_percent": {"O": 51, "Sr": 25, "Gd": 12, "Ru": 11}}, {"branches": 8, "range_cm-1": [499, 565], "kinetic_energy_percent": {"O": 94}}, {"branches": 4, "range_cm-1": [672, 747], "kinetic_energy_percent": {"O": 96}}], "zero_point_energy_meV_per_atom": 55.3, "vibrational_free_energy_meV_per_atom": {"50 K": 55, "100 K": 53, "200 K": 41, "298 K": 20, "600 K": -81, "1000 K": -271}, "vibrational_entropy_J_per_K_mol_atoms": {"50 K": 1.9, "100 K": 6.7, "200 K": 16.2, "298 K": 23.7, "600 K": 39.3, "1000 K": 51.6}, "isochoric_heat_capacity_J_per_K_mol_atoms": {"50 K": 4.2, "100 K": 10.1, "200 K": 17.2, "298 K": 20.5, "600 K": 23.6, "1000 K": 24.4}, "isochoric_specific_heat_at_298_K_J_per_g_K": 0.386, "mean_on_site_force_constant_N_per_m": {"Sr": 97, "Gd": 247, "Ru": 548, "O": 167}, "rms_displacement_along_one_axis_at_298_K_Å": {"Sr": 0.09, "Gd": 0.065, "Ru": 0.055, "O": 0.092}, "rms_displacement_along_one_axis_at_0_K_Å": {"Sr": 0.042, "Gd": 0.03, "Ru": 0.029, "O": 0.06}, "rms_displacement_by_axis_at_298_K_Å": {"Sr": {"a": 0.089, "b": 0.091, "c": 0.089}, "Gd": {"a": 0.065, "b": 0.065, "c": 0.067}, "Ru": {"a": 0.055, "b": 0.055, "c": 0.055}, "O": {"a": 0.09, "b": 0.093, "c": 0.092}}}, "structure": {"cell": {"a": 5.792, "b": 5.852, "c": 10.013, "beta": 124.9}, "sites": [["Sr", "4e", 0.2596, 0.0374, 0.7507], ["Gd", "2a", 0, 0, 0], ["Ru", "2d", 0.5, 0, 0.5], ["O", "4e", 0.1922, 0.0203, 0.2689], ["O", "4e", 0.2713, 0.6959, 0.0397], ["O", "4e", 0.3498, 0.23, 0.0422]], "relaxed_in": "r²SCAN", "starting_structure": "a calculated one from the Materials Project"}, "ground_state": {"method": "r²SCAN", "program": "dft", "energy_above_hull_meV_per_atom": 0, "magnetic_order": "antiferromagnetic"}, "notes_on_the_results": {"notes": ["The optical frequencies at Γ are without the shift of the longitudinal modes, which takes none above the highest.", "The zone's boundary is listed only where a wave doubles the cell. The softest mode there has 36% of its kinetic energy on Sr, 35% on Gd, 16% on O and 13% on Ru, and moves the atoms mostly along a. Gd moves furthest.", "The forces are those of its calculated antiferromagnetic order at 0 K.", "The remaining notes are on the crystal's structure and ground state.", "In rougher runs, whose k-points may differ, another magnetic order lies only 1.9 meV per Gd or Ru atom above the one that is given, and has a gap in r²SCAN that is about 0.4 eV wider.", "Without a U, the gap in r²SCAN of a compound with moments on an open d shell can be several times too narrow.", "The ground state leaves out spin–orbit coupling, which is strong on Ru, and can change or remove the moments, and with them the order and any gap."]}, "run_times": {"this_property": ["r²SCAN single point, 289 runs (spin-polarised): from 41 s (40 atoms, 48 k-points) to 1.9 min (80 atoms, 24 k-points) on 16 vCPUs (AMD EPYC), summing to 6.2 h.", "PBEsol+U single point (40 atoms, 16 k-points, spin-polarised): 11 s on 16 vCPUs (AMD EPYC).", "PBEsol+U single point (40 atoms, 90 k-points, spin-polarised): 4 s on one H100 GPU.", "PBEsol+U relaxation (40 atoms, 16 k-points, spin-polarised, 5 steps): 73 s on 4 vCPUs (Intel Xeon 6975P-C).", "PBEsol+U single point with band energies (40 atoms, 90 k-points, bands at 80 k-points, spin-polarised): 6 s on one H100 GPU.", "PBEsol+U single point with band energies (40 atoms, 90 k-points, bands at 7 k-points, spin-polarised): 90 s on 4 vCPUs (Intel Xeon 6975P-C).", "PBEsol+U DFPT permittivity and Born charges with their ground state (40 atoms, 48 k-points, spin-polarised): 27 min on 32 vCPUs (AMD EPYC).", "phonopy, phonon spectrum and thermal properties from given force constants (20 atoms): 27 s on 4 vCPUs (Intel Xeon).", "phonopy, phonon density of states from given force constants (20 atoms): 10 s on 4 vCPUs (Intel Xeon).", "phonopy, phonon dispersion from given force constants (20 atoms): 2 s on 4 vCPUs (Intel Xeon).", "Together these used 114 vCPU-hours and 10 s of an H100."]}}